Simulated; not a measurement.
{"reaction": "[AsO₂(HO₂)₂]⁻ + H₂O₂ + H₂O ⇌ [As(HO₂)₃(OH)₃]⁻", "what": "Exchange of hydroxide, oxide or water for H₂O₂, to give As(V) with 3 × peroxide, at a net charge of −1", "ligand": {"name": "peroxide", "as_a_neutral_molecule": "H₂O₂", "SMILES_without_its_movable_protons,_and_with_its_donors_numbered": "[O-:1][O-:2]"}, "about": "An equilibrium in water at 25 °C and infinite dilution, of the sort that decides what wet etches, cleans and polishes dissolve and keep in solution. A complex here has one central atom, and is given in its lowest form found, with whatever number of bound waters that has. Ions and ligands are crossed to fill series, so many of these species would really precipitate, polymerise or react further, or form too slowly to be seen, and none of that is considered.", "series": ["Exchange of hydroxide, oxide or water for H₂O₂, to give M(V) with 3 × peroxide, at a net charge of −1", "Exchange of hydroxide, oxide or water for L, with a charge of 0, to give As(V) with 3 × L, at a net charge of −1", "Exchange of hydroxide, oxide or water for H₂O₂, to give As(V) with n × peroxide, at a net charge of −1", "Exchange of hydroxide, oxide or water for H₂O₂, to give As(V) with 3 × peroxide, at a net charge of q"], "method": {"solvent": "There are two models of the water, both inside a continuum. The fuller one gives each solute 12 explicit outer waters, beyond any that are bound to its centre. The other has no outer waters. The continuum has no hydrogen bonds, and hydrates small or highly charged ions too weakly, so without outer waters a reaction that neutralises charge is often too favourable by many powers of ten.", "structures": "The learned potential OrbMol-v2, with a cheap continuum and corrections from DFT, searched the number of bound waters, the donors, the protons' places, the shape and the conformation. The lowest forms were then relaxed in B3LYP-D4 by PySCF, in C-PCM water with SMD's radii, with def2-SVP on H to F, def2-TZVP on heavier atoms (less the main groups' f functions), and diffuse functions on N, chalcogens and halogens. They were ranked by their free energy in ωB97M-V, the main method, less 8 kJ/mol for each bound water, which is our estimate of its gain from outer waters. The lowest was given outer waters, as were any close second and any likely form with one or two more bound waters, which may last only among outer ones. The lowest of those was then taken, by that method and the potential's vibrations, or by DFT's own where those were in doubt. It's used in every method. The model with no outer waters uses the form from which that cluster was begun, which needn't be its own lowest. Except under its clusters, a species is described below as it is with no outer waters.", "outer_waters": "The learned potential searched about 250 arrangements of the outer waters on that form, and B3LYP-D4 relaxed the whole of the likeliest cluster in which the solute keeps its protons and ligands. Its vibrations are from one-sided differences of DFT's forces, less the potential's estimate of their anharmonic error. A solute X has the chemical potential of X(H₂O)₁₂, less that of (H₂O)₁₂ at a twelfth of the liquid's concentration. One minimum so stands for the liquid's many arrangements. Bound waters may come off as it relaxes, which leaves more than 12 outer ones, and those further ones are subtracted at water's own chemical potential. The solute's conformation isn't searched again among the waters, so it may keep an inner hydrogen bond that they would really open. A free ligand, or an ion with only water's ligands, usually has the mean of two or three independent searches. Any CCSD(T) value with outer waters is ωB97M-V's, plus what CCSD(T) changes in the reaction without them, in which each proton is for this counted as H₃O⁺ less H₂O. There is none if a species has another form among the waters.", "free_energies": "All methods share the terms for nuclear motion: a rigid rotor with B3LYP-D4's unscaled harmonic vibrations, from differences of its forces, with Grimme's free-rotor entropy for modes under about 100 cm⁻¹. Small imaginary wavenumbers, which waters' nearly free turns often give, count as real. The terms include the spin's multiplicity and the symmetry number, which for a complex and its clusters is that of its donors on the nearest ideal polyhedron, halved if it's chiral and its ligand isn't. A linear complex has the whole molecule's, if that is larger. Other forms, conformers and orbital degeneracy aren't counted. Solutes are at 1 mol/L, and water is the pure liquid.", "energies": "Final energies are single points by PySCF, in the def2-TZVPD basis with density fitting, in SMD's continuum of water at 25 °C, with SMD18's radii for Br and I and at least 2 Å for each metal. Elements past Kr have def2's scalar-relativistic core potentials, and there is no other relativity, no spin–orbit coupling and no counterpoise correction. The second continuum is C-PCM, with 1.2 times the van der Waals radii (1.32 Å for H, and at least 2.4 Å for metals) and no surface tensions. The values in a vacuum are on the same structures. There most ions with two or more negative charges don't bind their last electrons, which only the basis holds in. CCSD(T) is a composite estimate of its basis limit in a vacuum, with ωB97M-V's solvation energy added: Hartree–Fock in quadruple zeta, MP2's correlation extrapolated from triple and quadruple zeta (both by PySCF), and Psi4's DLPNO-CCSD(T) less its local MP2 in triple zeta, with its normal cut-offs, but for a tight one on pairs and looser ones on triples. The bases are jun-cc-pV(n+d)Z for H, B to F and Al to Cl, cc-pwCVnZ for the d block, and aug-cc-pwCVnZ less its highest diffuse shell for the heavier p block, with core potentials from Cu on. The d block's outer cores and the heavier p block's d shells are correlated, and other cores are frozen. On 14 small reactions of ours, the local approximation was 0.014 eV (0.6% of their mean size) from canonical CCSD(T) on average, and at most 0.04 eV (3%), and bound every complex a little too weakly.", "water": "With outer waters, a water molecule's chemical potential is the step from (H₂O)₁₂ to (H₂O)₁₃, by the means of about 16 searches of each. Without them, it's that of one molecule in the continuum, at 55.34 mol/L.", "properties": "Charges, spins and Wiberg's bond orders are of ωB97M-V's orbitals in SMD, in intrinsic atomic orbitals that are built on the free atoms' Hartree–Fock orbitals. The frontier levels are that calculation's too, where the lowest empty one is often a diffuse state, and the dipole is about the centre of mass.", "tests": "Of 464 species that were searched again with twice the starts, 13 came out over 14 kJ/mol lower with outer waters, which is 2.5 powers of ten in a constant, and 13 as much higher. The largest fall was 25 kJ/mol. Of 925 searches of outer waters on ions that had several, 1 ended over 25 kJ/mol above their middle one, or the lower of two. Such a stray is left out, but wouldn't be noticed in a complex with a ligand, which nearly always has only one. In 189 reactions with no outer waters, ωB97M-V/def2-QZVPPD was 2.9 kJ/mol from the main method on average (4.2% of their free energies' mean size). In 189 reactions with no outer waters, ωB97M-V by Psi4 was 0.9 kJ/mol from the main method on average (1.3% of their free energies' mean size).", "runs": "The runs below include those on rival forms, whose warnings needn't apply to the forms that are used."}, "results": [{"model": "with 12 outer waters", "equation": "[AsO₂(HO₂)₂]⁻ + H₂O₂ + H₂O ⇌ [As(HO₂)₃(OH)₃]⁻", "known_error": "We found too few measured constants of this sort to check it. As a rough guide, this is the check of our binding constants. Against 553 binding constants that were measured, or follow from measured constants, ωB97M-V's values with 12 outer waters were 2.5 powers of ten off on average (50% of their mean size), with a mean error of +1.8.", "scatter": "Independent searches of one solute's outer waters scatter by about 6 kJ/mol, which here is a standard deviation of about 1.5 in the value.", "log₁₀ K of exchange": {"ωB97M-V": -0.6, "PBE0-D3(BJ)": -3.2, "r²SCAN-D4": 0.4, "CCSD(T)": -6.9}, "agreement": "The 4 methods differ in sign, and span 7.3. They share the structures and the model of the water, whose errors aren't in that spread."}, {"model": "with no outer waters", "equation": "[AsO₂(HO₂)₂]⁻ + H₂O₂ + H₂O ⇌ [As(HO₂)₃(OH)₃]⁻", "known_error": "We found too few measured constants of this sort to check it. As a rough guide, this is the check of our binding constants. Against 553 binding constants that were measured, or follow from measured constants, ωB97M-V's values with no outer waters were 9.3 powers of ten off on average (185% of their mean size), with a mean error of +9.3.", "log₁₀ K of exchange": {"ωB97M-V": -3.1, "PBE0-D3(BJ)": -3.7, "r²SCAN-D4": -0.5, "LC-ωPBE-D3(BJ)": -4.5, "CCSD(T)": -9.4}, "agreement": "The 5 methods agree in sign, and span 8.9, or 287% of ωB97M-V's value. They share the structures and the model of the water, whose errors aren't in that spread.", "in_another_continuum": {"ωB97M-V in C-PCM": -0.5}}], "free_energy's_parts_kJ_per_mol": {"ωB97M-V energy in a vacuum": -148.1, "ωB97M-V SMD solvation": 78.3, "B3LYP-D4 nuclear motion, with spin and symmetry": 87.8, "total with no outer waters": 18.0, "ωB97M-V change to the model with outer waters": -14.6, "total with 12 outer waters": 3.4}, "species": [{"species": "[AsO₂(HO₂)₂]⁻", "spin": "singlet", "coordination_number": 4, "shape": "distorted tetrahedral", "bonds_to_the_centre": [{"donor": "O of HO₂", "B3LYP-D4_lengths_Å": [1.83, 1.831], "ωB97M-V_bond_orders": [0.62, 0.62]}, {"donor": "O", "B3LYP-D4_lengths_Å": [1.648, 1.648], "ωB97M-V_bond_orders": [1.16, 1.16]}], "ωB97M-V_charges_e": {"As": 2.09, "HO₂, on average": -0.49, "O, on average": -1.06}, "the_ligands'_movable_protons_are_on": {"O": 2}, "most_positive_proton": {"on": "O", "ωB97M-V_charge_e": 0.425, "B3LYP-D4_bond_length_Å": 0.976}, "ωB97M-V_levels_eV": {"highest filled": -10.411, "lowest empty": 0.789}, "ωB97M-V_dipole_D": 8.22, "ωB97M-V_SMD_solvation_energy_kJ_per_mol": -323.5, "CCSD_T1_diagnostic": 0.0167, "B3LYP-D4_zero_point_energy_kJ_per_mol": 104.7, "symmetry_number": 2, "searched": {"relaxations by the learned potential": 528, "constitutions ranked by DFT": 52, "forms that DFT began to relax": 15}, "other_forms": [{"form": "[As(HO₂)₂(OH)₄]⁻", "spin": "singlet", "shape": "octahedral", "donors": {"O of HO₂": 2, "OH": 4}, "the_ligands'_movable_protons_are_on": {"O": 2}, "free_energy_above_it_with_no_outer_waters_kJ_per_mol": {"ωB97M-V": 5.6, "PBE0-D3(BJ)": 12.1, "r²SCAN-D4": -2.3, "LC-ωPBE-D3(BJ)": 11.2}}, {"form": "[AsO(HO₂)₂(OH)₂]⁻", "spin": "singlet", "shape": "trigonal bipyramidal", "donors": {"O of HO₂": 2, "O": 1, "OH": 2}, "the_ligands'_movable_protons_are_on": {"O": 2}, "free_energy_above_it_with_no_outer_waters_kJ_per_mol": {"ωB97M-V": 9.0, "PBE0-D3(BJ)": 10.0, "r²SCAN-D4": 5.3, "LC-ωPBE-D3(BJ)": 9.8}}], "forms_compared_with_outer_waters": {"about": "Each is from its own search, and as DFT left it. Their free energies are by ωB97M-V and the learned potential's vibrations, and are unsure by about 10 kJ/mol. ", "forms": [{"form": "[AsO₂(HO₂)₂]⁻", "spin": "singlet", "shape": "tetrahedral", "donors": {"O of HO₂": 2, "O": 2}, "the_ligands'_movable_protons_are_on": {"O": 2}, "free_energy_kJ_per_mol": 0}, {"form": "[As(HO₂)₂(OH)₄]⁻", "spin": "singlet", "shape": "octahedral", "donors": {"O of HO₂": 2, "OH": 4}, "the_ligands'_movable_protons_are_on": {"O": 2}, "free_energy_kJ_per_mol": 10}]}, "its_clusters_with_outer_waters": [{"hydrogen_bonds_given_to_the_outer_waters": 2, "hydrogen_bonds_taken_from_them": 6, "ωB97M-V_charge_on_them_e": -0.16, "B3LYP-D4_bonds_to_the_centre_Å": {"O of HO₂": [1.806, 1.818], "O": [1.656, 1.656]}, "ωB97M-V_chemical_potential_less_that_with_no_outer_waters_kJ_per_mol": -12.7}]}, {"species": "H₂O₂", "spin": "singlet", "the_ligands'_movable_protons_are_on": {"O": 2}, "most_positive_proton": {"on": "O", "ωB97M-V_charge_e": 0.427, "B3LYP-D4_bond_length_Å": 0.975}, "ωB97M-V_most_negative_donor's_charge_e": -0.43, "ωB97M-V_levels_eV": {"highest filled": -11.226, "lowest empty": 1.436}, "ωB97M-V_dipole_D": 2.77, "ωB97M-V_SMD_solvation_energy_kJ_per_mol": -37.8, "CCSD_T1_diagnostic": 0.012, "B3LYP-D4_zero_point_energy_kJ_per_mol": 68.7, "symmetry_number": 2, "searched": {"relaxations by the learned potential": 88, "constitutions ranked by DFT": 1, "forms that DFT began to relax": 1}, "its_clusters_with_outer_waters": [{"hydrogen_bonds_given_to_the_outer_waters": 2, "hydrogen_bonds_taken_from_them": 3, "ωB97M-V_charge_on_them_e": 0.06, "ωB97M-V_chemical_potential_less_that_with_no_outer_waters_kJ_per_mol": 17.4}, {"hydrogen_bonds_given_to_the_outer_waters": 2, "hydrogen_bonds_taken_from_them": 3, "ωB97M-V_charge_on_them_e": 0.05, "ωB97M-V_chemical_potential_less_that_with_no_outer_waters_kJ_per_mol": 14.0}, {"hydrogen_bonds_given_to_the_outer_waters": 2, "hydrogen_bonds_taken_from_them": 3, "ωB97M-V_charge_on_them_e": 0.04, "ωB97M-V_chemical_potential_less_that_with_no_outer_waters_kJ_per_mol": 11.1}]}, {"species": "[As(HO₂)₃(OH)₃]⁻", "spin": "singlet", "coordination_number": 6, "shape": "octahedral", "opposite_each_other": ["O of HO₂ and O of HO₂", "O of HO₂ and OH", "OH and OH"], "bonds_to_the_centre": [{"donor": "O of HO₂", "B3LYP-D4_lengths_Å": [1.905, 1.906, 1.93], "ωB97M-V_bond_orders": [0.54, 0.54, 0.52]}, {"donor": "OH", "B3LYP-D4_lengths_Å": [1.819, 1.825, 1.828], "ωB97M-V_bond_orders": [0.66, 0.65, 0.65]}], "ωB97M-V_charges_e": {"As": 2.05, "HO₂, on average": -0.52, "OH, on average": -0.49}, "the_ligands'_movable_protons_are_on": {"O": 3}, "most_positive_proton": {"on": "O", "ωB97M-V_charge_e": 0.423, "B3LYP-D4_bond_length_Å": 0.975}, "ωB97M-V_levels_eV": {"highest filled": -9.903, "lowest empty": 0.768}, "ωB97M-V_dipole_D": 3.57, "ωB97M-V_SMD_solvation_energy_kJ_per_mol": -313.9, "CCSD_T1_diagnostic": 0.0149, "B3LYP-D4_zero_point_energy_kJ_per_mol": 248.8, "symmetry_number": 2, "searched": {"relaxations by the learned potential": 660, "constitutions ranked by DFT": 55, "forms that DFT began to relax": 10}, "other_forms": [{"form": "[AsO(HO₂)₃(OH)]⁻", "spin": "singlet", "shape": "trigonal bipyramidal", "donors": {"O of HO₂": 3, "O": 1, "OH": 1}, "the_ligands'_movable_protons_are_on": {"O": 3}, "free_energy_above_it_with_no_outer_waters_kJ_per_mol": {"ωB97M-V": 6.9, "PBE0-D3(BJ)": 2.7, "r²SCAN-D4": 9.5, "LC-ωPBE-D3(BJ)": 3.0}}], "B3LYP-D4_harmonic_wavenumbers_cm⁻¹": "60 62 96 180 195 212 258 279 290 300 316 322 325 330 336 342 354 364 437 503 514 530 548 554 560 600 602 927 934 940 1069 1098 1102 1335 1343 1344 3616 3635 3672 3701 3706 3707", "B3LYP-D4_atoms_Å": "As 0.000 0.000 0.000; O -2.769 0.238 -0.591; O -1.693 -0.719 -0.585; O 0.394 -1.919 2.026; O -0.259 -0.660 1.770; O 0.998 1.790 -1.896; O 0.108 0.664 -1.782; O 0.627 -1.603 -0.615; O -0.790 1.519 0.632; O 1.643 0.622 0.470; H -2.767 0.560 -1.512; H 1.248 -1.646 2.408; H 0.422 2.547 -1.681; H 0.720 -2.180 0.168; H -1.729 1.475 0.362; H 1.931 1.229 -0.238", "its_clusters_with_outer_waters": [{"hydrogen_bonds_given_to_the_outer_waters": 3, "hydrogen_bonds_taken_from_them": 8, "ωB97M-V_charge_on_them_e": -0.17, "B3LYP-D4_bonds_to_the_centre_Å": {"O of HO₂": [1.881, 1.889, 1.924], "OH": [1.818, 1.827, 1.849]}, "ωB97M-V_chemical_potential_less_that_with_no_outer_waters_kJ_per_mol": -4.1}], "the_first_cluster's_B3LYP-D4_atoms_Å": "As 0.000 0.000 0.000; O -2.824 -0.192 -0.255; O -1.619 -0.956 -0.408; O 0.940 -1.562 2.144; O -0.069 -0.604 1.788; O 0.681 1.661 -2.145; O -0.134 0.526 -1.801; O 0.815 -1.540 -0.549; O -0.956 1.444 0.649; O 1.548 0.916 0.265; H -2.928 0.284 -1.130; H 1.501 -0.991 2.750; H 0.019 2.406 -2.029; H 1.207 -1.954 0.245; H -1.898 1.176 0.650; H 1.679 1.455 -0.541; O 3.915 0.585 1.585; H 3.101 0.683 1.036; H 4.392 1.423 1.480; O 0.050 2.098 3.152; H 0.148 3.060 3.215; H -0.288 1.920 2.241; O -1.910 0.759 4.627; H -1.243 1.303 4.150; H -2.279 0.167 3.932; O -3.080 1.239 -2.532; H -2.663 0.745 -3.293; H -3.993 1.420 -2.802; O -2.637 -1.055 2.630; H -3.144 -0.724 1.870; H -1.706 -1.017 2.310; O 0.796 0.431 -4.610; H 1.247 0.855 -5.356; H 0.861 1.062 -3.859; O -0.284 -0.964 6.046; H -0.888 -0.350 5.561; H -0.828 -1.327 6.760; O -1.378 3.215 -1.507; H -2.045 2.633 -1.940; H -1.255 2.784 -0.633; O 1.920 -1.778 -3.129; H 1.536 -1.660 -2.235; H 1.551 -1.045 -3.661; O 2.147 0.257 3.686; H 1.469 0.954 3.538; H 2.878 0.481 3.066; O -1.783 -2.393 -2.749; H -1.715 -1.907 -1.893; H -2.607 -2.899 -2.685; O -1.929 -0.242 -4.472; H -1.878 -1.065 -3.928; H -0.992 0.024 -4.604"}], "run_times": ["a search by a learned potential (OrbMol-v2, with a cheap continuum), with single points by B3LYP-D4 in C-PCM water in PySCF, 3 runs (3 to 18 atoms): 18 to 204 s each on 8 vCPUs (AMD EPYC, Intel Xeon).", "relaxation of the likeliest forms by B3LYP-D4 in C-PCM water, in PySCF, 5 runs (12 to 16 atoms): 34 to 527 s each on 8 vCPUs (AMD EPYC, Intel Xeon).", "a search by a learned potential (OrbMol-v2, with a cheap continuum), with single points and forces by B3LYP-D4 in C-PCM water in PySCF, 2 runs (15 atoms): 190 to 342 s each on 8 vCPUs (AMD EPYC).", "relaxation of the likeliest forms by B3LYP-D4 in C-PCM water, in PySCF, 2 runs (3 to 4 atoms): 17 to 22 s each on 4 vCPUs (AMD EPYC).", "vibrations by B3LYP-D4 in C-PCM water, in PySCF, 3 runs (3 to 9 atoms): 5 to 152 s each on 4 vCPUs (AMD EPYC).", "def2-TZVPD single points in PySCF, in four functionals in SMD water, and in ωB97M-V also in C-PCM and a vacuum, 10 runs (3 to 16 atoms): 11 to 475 s each on 4 vCPUs (AMD EPYC, Intel Xeon).", "vibrations by B3LYP-D4 in C-PCM water, in PySCF, 4 runs (12 to 16 atoms): 97 to 341 s each on 16 vCPUs (AMD EPYC).", "a search of outer waters by a learned potential (OrbMol-v2, with a cheap continuum), 6 runs (40 to 52 atoms): 596 to 971 s each on 32 vCPUs (AMD EPYC, Intel Xeon).", "relaxation with outer waters by B3LYP-D4 in C-PCM water, in PySCF, 6 runs (40 to 52 atoms): 251 to 1,045 s each on 16 vCPUs (AMD EPYC).", "def2-TZVPD single points in PySCF, in three functionals in SMD water, 2 runs (45 to 51 atoms): 764 to 1,261 s each on 16 vCPUs (AMD EPYC, Intel Xeon).", "vibrations with outer waters by B3LYP-D4 in C-PCM water, in PySCF, 7 runs (40 to 52 atoms): 796 to 2,460 s each on 32 vCPUs (AMD EPYC).", "def2-TZVPD single points in PySCF, in three functionals in SMD water, 3 runs (40 atoms): 822 to 1,223 s each on 8 vCPUs (AMD EPYC).", "a search by a learned potential (OrbMol-v2, with a cheap continuum), with single points by B3LYP-D4 in C-PCM water in PySCF (19 atoms): 143 s on 16 vCPUs (AMD EPYC).", "a search by a learned potential (OrbMol-v2, with a cheap continuum), with single points and forces by B3LYP-D4 in C-PCM water in PySCF, 2 runs (16 to 19 atoms): 233 to 326 s each on 16 vCPUs (AMD EPYC, Intel Xeon).", "def2-TZVPD single points in PySCF, in three functionals in SMD water (52 atoms): 750 s on 32 vCPUs (AMD EPYC)."]}